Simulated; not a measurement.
{"formula": "Ca3Ag8", "space_group": "Im-3m", "property": "optical response and colour of a metal", "method": {"name": "r²SCAN", "program": "dft", "known_error": "In our tests on 21 metals, its reflectance near 633 nm missed the measured one by 4 percentage points in the median, but by 19 to 28 in copper, TiN and AuAl₂, and in an earlier test by 38 in VN."}, "notes": ["The spectrum is that of independent particles, without local fields or spin–orbit coupling. The free electrons' damping isn't calculated, but taken as 0.1 eV. The transitions between bands are smeared by 0.1 eV, and their lifetimes, which would smooth peaks and dips, are left out.", "A reflectance is a flat surface's at normal incidence, and the colour is that of its mirror reflection in daylight. They and ε are means over polarisations. The film is free-standing and has that mean ε, and the sunlight is AM1.5G. The sphere is far smaller than the wavelength, and a value for a range is a mean over photon energy.", "r²SCAN puts the filled d bands of Ag too high, so any transitions from them begin too low, in a true metal by some tenths of an eV.", "The lowest plasmon is taken as the first energy at which ε₁ rises through zero with an ε₂ under 2, or under 5 if that zero is sharp. The strongest peak of energy loss can lie far higher. Over 8 eV ε₁ often grazes zero, so the plasmon can be many eV wide, and another zero could have counted. Its energy hasn't been tested against measurement."], "values": {"unscreened_plasma_energy_of_free_electrons_eV": 3.72, "lowest_plasmon_eV": 8.38, "interband_onset_eV": null, "reflectance_percent": {"450 nm": 71, "550 nm": 75, "633 nm": 78, "650 nm": 78}, "permittivity_at_633_nm": {"ε1": -13, "ε2": 7.6}, "interband_ε2": {"0.5 eV": 154, "0.75 eV": 71, "1 eV": 34, "1.25 eV": 16, "1.5 eV": 13, "2 eV": 7.1, "3 eV": 2.6, "5 eV": 3.9}, "plasmonic_quality_−ε1/ε2_at_633_nm": 1.7, "colour_CIELAB": {"L*": 89, "a*": 1, "b*": 3, "C*": 4}, "sunlight_absorbed_by_an_opaque_piece_percent": 22, "daylight_through_a_10_nm_film_percent": 45, "absorption_of_a_small_sphere_in_water_um2_per_um3": {"400 to 700 nm": 41, "700 to 1350 nm": 3.1}, "mean_interband_ε2_from_800_to_2500_nm": 48}, "structure": {"cell": {"a": 9.919}, "sites": [["Ca", "12e", 0.2825, 0, 0], ["Ag", "8c", 0.25, 0.25, 0.25], ["Ag", "24h", 0, 0.3393, 0.3393]], "relaxed_in": "r²SCAN", "starting_structure": "a calculated one from the Materials Project"}, "ground_state": {"method": "r²SCAN", "program": "dft", "energy_above_hull_meV_per_atom": 38, "magnetic_order": "none"}, "notes_on_the_results": {"notes": ["The mean ε₁ first rises through zero at 3.77 eV, but with an ε₂ of 2.5 that is too damped to count as a plasmon. With such a loss a zero counts only if its width is under a fifth of its energy, and this one's width is 1.75 eV. The lowest zero that is sharp, or has little loss, is the plasmon at 8.38 eV.", "Up to 8 eV, the mean ε₂ of the transitions between bands has a local peak of 4.4 at 4.7 eV. It is already over 1 at 0.3 eV, the lowest energy that is looked at, so no onset is given. A clear window, in which it stays under 1 just above the plasmon, is looked for only where the plasmon lies under 5 eV.", "Between 0.5 and 5 eV, a small sphere of it in water absorbs with its most prominent peak at 3.24 eV, where its cross-section for each volume is 160 μm² per μm³ and ε is −3.0 + 2.0i. The sphere's plasmon needs ε₁ near −3.5 and a small ε₂."]}, "run_times": {"this_property": ["r²SCAN single point with independent-particle optics (22 atoms, 5×5×5 k-mesh, 167 empty bands): 11 min on 16 vCPUs (AMD EPYC)."]}}